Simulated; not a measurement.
{"material": "amorphous SiO₂/largely crystalline HfO₂ with an oxide layer of 75% Ge and 25% Y", "family": "dipole layers between amorphous silica and largely crystalline hafnia", "design": {"dopant": "Ge", "codopant": "Y", "share": 25}, "added_cations_1e14_per_cm2": {"Ge": 5.44, "Y": 1.81}, "method": "Learned potentials made this structure. NEP89 quenched the two films, and PET-MAD relaxed them, and then, with every mass set to 25 u, melted the middle of the stack at 5000 K, held it at 3200 K for 4.5 ps, cooled it to 1400 K in 9 ps and then to 100 K, and relaxed it. r²SCAN at 500 eV (PAW, Γ point, dipole correction) then relaxed it for up to 12 steps, towards 0.12 eV/Å. Atoms tagged 0 stayed where the potentials put them, and those tagged 2 moved as one body. The undoped stacks' and crystalline oxides' values were calculated beforehand in the DFT code, with the same PAW files. A threshold shift is the vacuum step of a blank, which is the same stack with a layer of HfO₂, less this stack's.", "check_against_measurements": "This method missed its check: for six elements, differences between mean shifts were 0.32 V off, where 0.25 was allowed and predicting no change gives 0.44. That supports a large change's direction, and not its size. The other quantities are unchecked. No measured shift was compared for Ge. Measured with Y alone, in other stacks: −0.14 V for 0.1 nm of its oxide, and −0.22 V for 0.7 nm (Zheng et al., IEEE Transactions on Electron Devices, 2022).", "limits": "There is no silicon channel, gate metal or fixed charge, and the layer was put at the interface by hand. The potentials have no explicit long-range electrostatics. PET-MAD's energies favour large dipoles more than r²SCAN's do, so it probably exaggerates differences between layers. The slab's free faces can set its gap. The melt's height is fixed by an assumed volume for each oxide, which the added thickness mostly repeats.", "note": "This is one small glass. Its step scatters from glass to glass by 0.6 to 1.2 V, depending on the layer, so only the mean of many is a prediction. A state's shares are as the DFT code divides it among the atoms, and another division would give other shares.", "zero_of_the_shifts": "The blank only adds HfO₂ to HfO₂, which should shift nothing, yet its vacuum step lies 0.26 ± 0.05 V from that of the stack with no layer, for an unknown cause. So the zero of these shifts is unsure by about that much, and those from the blank were mostly more negative than the measured ones. This layer's mean shift is negative from the blank and positive from the stack with no layer, so the calculation doesn't show which way it moves a threshold.", "threshold_shift_of_all_cells_V": {"mean": -0.084, "standard_error": 0.071, "cells": 126, "mean_from_the_stack_with_no_layer": 0.177}, "r2SCAN": {"vacuum_step_hafnia_less_silica_eV": -0.905, "slab_gap_eV": 4.215, "highest_filled_state_shares": {"O": 0.96, "Si": 0.0, "Hf": 0.04, "Ge": 0.0, "Y": 0.0}, "lowest_empty_state_shares": {"O": 0.59, "Si": 0.02, "Hf": 0.13, "Ge": 0.24, "Y": 0.02}, "threshold_shift_V": -0.061, "largest_force_left_eV_per_angstrom": 0.117, "dopants": {"Ge": {"effective_coordination_number": 4.28, "oxygen_bond_angstrom": 1.792, "share_of_its_oxygens_on_Si": 0.17, "share_of_its_oxygens_on_Hf": 0.75}, "Y": {"effective_coordination_number": 4.81, "oxygen_bond_angstrom": 2.232, "share_of_its_oxygens_on_Si": 0.3, "share_of_its_oxygens_on_Hf": 0.7}}, "Si_O_Si_bridges": 45, "oxygens_on_one_Si": 6, "O_O_bonds": 0}, "HSE06_on_that_structure": {"vacuum_step_hafnia_less_silica_eV": -0.96, "slab_gap_eV": 5.332}, "structure_from_the_learned_potentials": {"cell_angstrom": [10.5, 10.5, 29.0], "elements": "O Si Si Si O O O Si O O O O O O O Si O O Si Si O O Si O O Si O O Si O Si O Si O Si O O O Si O O O O O Si Si O O O Si O O O O Si O O Si O O O O O Si O Si O Si Si Si O O O O Hf O O O Hf Hf O Hf O Hf Hf O O Hf O O O O Hf O O O O Hf Hf O O O Hf O O Hf O O O O Hf O Hf Hf O O Hf Hf Hf O O O O O O O O O Hf O O Hf Hf Hf Hf O O O O Hf O O O O Ge O Ge O Y O O Ge Ge O O O Ge O O O O Ge O O O O Y", "tags": "00010101100101010011101101110001011110000001000010010101011110101100010112121211111222221212111212222222112122211212121121221211112122121122211111111111111111111111111", "positions_angstrom": [[7.743, 0.365, 5.519], [9.655, 6.299, 8.138], [7.18, 1.645, 6.394], [8.201, 5.666, 10.413], [1.966, 5.513, 5.721], [2.808, 3.94, 9.692], [10.245, 7.582, 7.353], [1.963, 9.086, 10.237], [0.743, 10.116, 10.595], [6.762, 8.245, 5.325], [7.498, 1.3, 7.972], [8.31, 4.075, 10.121], [8.402, 5.485, 7.487], [2.94, 0.689, 12.958], [0.429, 5.288, 8.059], [8.696, 2.8, 11.052], [3.124, 0.401, 6.746], [3.268, 7.054, 7.483], [1.671, 6.625, 11.987], [3.566, 4.285, 11.084], [6.858, 0.327, 15.531], [9.973, 4.476, 5.768], [5.454, 6.253, 10.769], [5.376, 0.325, 11.906], [5.882, 6.712, 7.312], [9.533, 5.032, 12.84], [6.843, 6.319, 9.943], [7.216, 10.163, 10.108], [1.796, 0.036, 7.615], [5.55, 1.588, 6.195], [4.544, 6.226, 8.07], [1.498, 7.599, 10.698], [3.195, 3.532, 8.162], [9.347, 6.544, 9.694], [2.331, 2.119, 12.546], [7.402, 1.937, 11.496], [9.424, 3.475, 12.364], [1.057, 1.199, 8.51], [6.973, 10.341, 8.521], [4.412, 6.795, 5.185], [4.245, 4.676, 7.688], [9.366, 8.758, 5.333], [4.045, 2.17, 8.271], [2.855, 5.571, 11.767], [7.913, 9.271, 5.914], [8.308, 4.665, 6.09], [7.144, 5.593, 5.286], [2.264, 9.379, 8.661], [5.132, 4.652, 10.951], [2.872, 6.86, 5.906], [5.365, 10.351, 8.163], [4.423, 6.712, 9.609], [7.734, 9.245, 7.562], [3.313, 9.402, 11.093], [6.051, 6.814, 5.7], [1.41, 2.016, 11.224], [7.751, 3.126, 6.064], [6.954, 0.374, 11.564], [1.942, 7.532, 13.329], [4.314, 9.153, 13.63], [8.284, 5.828, 12.057], [1.903, 3.441, 7.15], [0.36, 5.732, 12.271], [0.908, 4.65, 6.627], [3.56, 3.06, 12.118], [4.0, 10.128, 12.355], [0.64, 10.018, 6.644], [0.274, 8.526, 6.153], [4.538, 0.976, 7.313], [0.602, 1.162, 10.101], [1.712, 7.989, 5.515], [9.618, 1.776, 10.208], [8.612, 7.536, 16.794], [2.152, 5.795, 21.994], [7.467, 0.726, 17.814], [10.125, 2.299, 21.787], [5.795, 5.616, 18.105], [2.153, 9.295, 21.996], [4.902, 2.5, 19.688], [4.535, 5.967, 19.639], [5.539, 8.045, 17.371], [9.854, 5.743, 19.78], [3.773, 3.687, 15.747], [3.619, 9.294, 23.394], [6.283, 0.551, 22.292], [7.398, 2.302, 21.994], [4.871, 5.8, 21.81], [6.283, 7.549, 22.292], [1.615, 2.776, 13.851], [4.914, 0.548, 23.766], [3.258, 8.765, 15.92], [7.729, 4.051, 23.811], [9.494, 9.459, 19.795], [1.011, 2.095, 18.286], [0.822, 4.014, 20.095], [7.396, 9.3, 21.997], [0.891, 7.447, 20.135], [3.619, 2.293, 23.394], [8.876, 2.299, 23.375], [10.168, 7.549, 23.741], [7.727, 0.552, 23.81], [10.124, 5.798, 21.787], [3.618, 5.794, 23.392], [4.87, 9.299, 21.811], [0.663, 5.78, 18.25], [10.007, 2.166, 19.667], [2.471, 7.543, 23.81], [2.313, 1.217, 16.073], [2.471, 4.044, 23.81], [4.914, 7.545, 23.767], [1.039, 0.544, 22.275], [3.566, 4.184, 19.866], [1.806, 7.753, 18.354], [1.039, 4.044, 22.272], [3.433, 2.268, 18.34], [2.47, 0.544, 23.815], [4.72, 5.33, 16.299], [8.876, 5.798, 23.374], [2.027, 4.081, 18.464], [8.763, 7.436, 19.736], [10.169, 4.046, 23.743], [8.37, 5.33, 18.134], [10.166, 0.549, 23.742], [4.914, 4.048, 23.768], [6.022, 7.479, 20.065], [4.872, 2.301, 21.811], [5.59, 0.603, 20.121], [8.802, 3.936, 20.142], [5.082, 9.294, 19.27], [3.582, 7.778, 19.454], [2.153, 2.293, 21.996], [7.255, 7.215, 18.28], [1.038, 7.545, 22.272], [8.874, 9.298, 23.374], [5.241, 9.395, 15.974], [7.398, 5.799, 21.995], [9.185, 5.359, 14.354], [6.185, 4.103, 20.148], [7.729, 7.549, 23.809], [6.283, 4.05, 22.293], [10.124, 9.299, 21.787], [0.503, 0.436, 20.221], [0.183, 9.047, 18.207], [6.709, 8.43, 14.771], [2.332, 0.965, 17.831], [1.196, 4.008, 16.418], [7.842, 9.792, 14.463], [9.06, 10.416, 16.996], [10.0, 5.699, 16.334], [7.795, 10.128, 12.734], [5.541, 6.998, 12.151], [9.83, 8.852, 16.51], [7.586, 3.794, 18.799], [9.465, 9.213, 14.746], [8.516, 0.737, 19.706], [6.435, 5.146, 15.465], [2.223, 2.906, 15.496], [6.317, 2.612, 18.202], [4.334, 6.579, 14.751], [0.693, 7.619, 16.309], [2.811, 9.912, 18.456], [3.249, 7.909, 14.397], [8.731, 2.577, 17.997], [5.369, 0.08, 17.572], [7.312, 9.312, 18.761], [3.17, 5.799, 17.869], [6.738, 6.457, 13.855]]}, "structure_after_r2SCAN": {"cell_angstrom": [10.5, 10.5, 29.0], "elements": "O Si Si Si O O O Si O O O O O O O Si O O Si Si O O Si O O Si O O Si O Si O Si O Si O O O Si O O O O O Si Si O O O Si O O O O Si O O Si O O O O O Si O Si O Si Si Si O O O O Hf O O O Hf Hf O Hf O Hf Hf O O Hf O O O O Hf O O O O Hf Hf O O O Hf O O Hf O O O O Hf O Hf Hf O O Hf Hf Hf O O O O O O O O O Hf O O Hf Hf Hf Hf O O O O Hf O O O O Ge O Ge O Y O O Ge Ge O O O Ge O O O O Ge O O O O Y", "tags": "00010101100101010011101101110001011110000001000010010101011110101100010112121211111222221212111212222222112122211212121121221211112122121122211111111111111111111111111", "positions_angstrom": [[7.743, 0.365, 5.519], [9.655, 6.299, 8.138], [7.18, 1.645, 6.394], [8.183, 5.555, 10.33], [1.966, 5.513, 5.721], [2.751, 3.902, 9.678], [10.245, 7.582, 7.353], [1.908, 9.005, 10.199], [0.661, 10.005, 10.536], [6.762, 8.245, 5.325], [7.498, 1.3, 7.972], [8.337, 3.972, 10.017], [8.402, 5.485, 7.487], [2.949, 0.601, 12.936], [0.429, 5.288, 8.059], [8.654, 2.696, 10.975], [3.124, 0.401, 6.746], [3.268, 7.054, 7.483], [1.611, 6.534, 11.889], [3.518, 4.216, 11.069], [6.774, 0.116, 15.499], [9.973, 4.476, 5.768], [5.45, 6.134, 10.738], [5.34, 0.218, 11.86], [5.882, 6.712, 7.312], [9.51, 4.895, 12.739], [6.809, 6.159, 9.862], [7.218, 10.116, 10.095], [1.796, 0.036, 7.615], [5.55, 1.588, 6.195], [4.544, 6.226, 8.07], [1.454, 7.494, 10.587], [3.195, 3.532, 8.162], [9.317, 6.507, 9.688], [2.291, 2.001, 12.5], [7.332, 1.888, 11.435], [9.404, 3.34, 12.281], [1.057, 1.199, 8.51], [6.973, 10.341, 8.521], [4.412, 6.795, 5.185], [4.245, 4.676, 7.688], [9.366, 8.758, 5.333], [4.045, 2.17, 8.271], [2.849, 5.528, 11.74], [7.913, 9.271, 5.914], [8.308, 4.665, 6.09], [7.144, 5.593, 5.286], [2.264, 9.379, 8.661], [5.084, 4.543, 10.886], [2.872, 6.86, 5.906], [5.365, 10.351, 8.163], [4.423, 6.684, 9.614], [7.734, 9.245, 7.562], [3.242, 9.318, 11.062], [6.051, 6.814, 5.7], [1.39, 1.887, 11.175], [7.751, 3.126, 6.064], [6.918, 0.318, 11.546], [1.815, 7.474, 13.212], [4.261, 8.964, 13.515], [8.258, 5.679, 11.97], [1.903, 3.441, 7.15], [0.333, 5.588, 12.162], [0.908, 4.65, 6.627], [3.489, 2.993, 12.099], [3.968, 10.018, 12.31], [0.64, 10.018, 6.644], [0.274, 8.526, 6.153], [4.538, 0.976, 7.313], [0.555, 1.062, 10.07], [1.712, 7.989, 5.515], [9.562, 1.642, 10.168], [8.47, 7.236, 16.692], [1.88, 5.458, 21.897], [7.298, 0.44, 17.7], [9.853, 1.962, 21.69], [5.615, 5.311, 18.006], [1.881, 8.958, 21.9], [4.689, 2.163, 19.585], [4.343, 5.632, 19.536], [5.357, 7.739, 17.226], [9.627, 5.417, 19.69], [3.653, 3.443, 15.616], [3.346, 8.957, 23.297], [6.011, 0.214, 22.195], [7.126, 1.965, 21.898], [4.598, 5.463, 21.713], [6.011, 7.212, 22.196], [1.496, 2.612, 13.77], [4.641, 0.211, 23.67], [3.13, 8.676, 15.772], [7.457, 3.714, 23.714], [9.227, 9.157, 19.696], [0.827, 1.779, 18.21], [0.574, 3.689, 19.998], [7.123, 8.963, 21.9], [0.669, 7.075, 20.067], [3.346, 1.956, 23.297], [8.603, 1.962, 23.278], [9.896, 7.212, 23.645], [7.455, 0.215, 23.713], [9.852, 5.461, 21.69], [3.345, 5.457, 23.295], [4.598, 8.962, 21.714], [0.476, 5.465, 18.179], [9.777, 1.844, 19.569], [2.198, 7.206, 23.713], [2.122, 0.97, 15.956], [2.198, 3.707, 23.713], [4.642, 7.208, 23.67], [0.767, 0.207, 22.178], [3.348, 3.851, 19.782], [1.588, 7.398, 18.306], [0.766, 3.707, 22.175], [3.252, 1.966, 18.21], [2.198, 0.207, 23.718], [4.546, 5.117, 16.183], [8.603, 5.461, 23.278], [1.83, 3.752, 18.404], [8.543, 7.114, 19.638], [9.897, 3.709, 23.646], [8.176, 5.02, 18.036], [9.894, 0.212, 23.646], [4.642, 3.711, 23.671], [5.804, 7.163, 19.948], [4.599, 1.964, 21.714], [5.339, 0.265, 20.029], [8.555, 3.614, 20.06], [4.856, 8.974, 19.149], [3.376, 7.451, 19.348], [1.881, 1.956, 21.899], [7.07, 6.916, 18.159], [0.766, 7.208, 22.175], [8.602, 8.961, 23.278], [5.124, 9.151, 15.869], [7.125, 5.462, 21.898], [9.121, 5.205, 14.246], [5.938, 3.795, 20.044], [7.456, 7.212, 23.712], [6.011, 3.713, 22.196], [9.852, 8.962, 21.69], [0.243, 0.106, 20.119], [-0.021, 8.676, 18.17], [6.637, 8.252, 14.664], [2.142, 0.662, 17.704], [1.057, 3.736, 16.345], [7.776, 9.617, 14.42], [8.937, 10.108, 16.977], [9.86, 5.403, 16.268], [7.764, 10.108, 12.73], [5.595, 6.828, 12.137], [9.705, 8.556, 16.449], [7.374, 3.486, 18.698], [9.378, 8.983, 14.694], [8.262, 0.449, 19.629], [6.295, 4.971, 15.402], [2.099, 2.664, 15.417], [6.123, 2.293, 18.116], [4.121, 6.395, 14.683], [0.578, 7.315, 16.246], [2.627, 9.618, 18.356], [3.128, 7.774, 14.29], [8.54, 2.278, 17.887], [5.204, -0.207, 17.478], [7.125, 9.001, 18.643], [2.996, 5.462, 17.778], [6.782, 6.247, 13.828]]}, "run_times": ["melt and quench of 2 cells with the learned potential PET-MAD, 64 runs (167 atoms): 2,322 to 6,673 s each on 4 vCPUs (AMD EPYC, Intel Xeon).", "r²SCAN relaxation, 127 runs (167 atoms): 107 to 737 s each on 16 vCPUs (AMD EPYC, Intel Xeon).", "HSE06 single point, 4 runs (167 atoms): 471 to 529 s each on 16 vCPUs (AMD EPYC)."]}